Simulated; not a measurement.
{"formula": "TlCdCl2F", "space_group": "P2_1/m", "property": "spin–orbit splittings at the band edges", "method": {"name": "r²SCAN with spin–orbit coupling", "program": "dft", "known_error": "In our tests on 11 semiconductors with no atom heavier than tellurium, r²SCAN's split-off energies were typically 5% under the measured ones (in Carrier and Wei, arXiv:cond-mat/0403409), while its gaps are usually too narrow, and its spin splittings have had only one test against measurement (Sakano et al., arXiv:1205.3005)."}, "notes": ["The bands, and so the gap, were made self-consistent with spin–orbit coupling, with no atom moved.", "The crystal has an inversion, which with time reversal keeps every level twofold, so no band's spins are split.", "Coordinates of k are in the reciprocal axes of the conventional cell.", "The remaining notes are on the crystal's structure and ground state.", "Without spin–orbit coupling, the gap in r²SCAN+rVV10 of a halide of Tl or Pb is typically about 10% too narrow."], "structure": {"cell": {"a": 7.788, "b": 3.897, "c": 8.353, "beta": 107.53}, "sites": [["Tl", "2e", 0.1281, 0.25, 0.3394], ["Cd", "2e", 0.3598, 0.25, 0.8078], ["Cl", "2e", 0.5845, 0.25, 0.3728], ["Cl", "2e", 0.7055, 0.25, -0.0047], ["F", "2e", 0.0815, 0.25, 0.6435]], "relaxed_in": "r²SCAN+rVV10", "starting_structure": "a calculated one from the Alexandria database"}, "values": {"r²SCAN_gap_without_the_coupling_eV": 4.03, "r²SCAN_gap_with_the_coupling_eV": 3.96, "valence_top_at": "near k = (0, 0.4, 0)", "conduction_bottom_at": "near k = (0.4, 0, 0.19)", "valence_spin_splitting_meV": 0, "valence_spin_splitting_coefficient_α_eV_Å": 0, "conduction_spin_splitting_meV": 0, "conduction_spin_splitting_coefficient_α_eV_Å": 0}, "ground_state": {"method": "r²SCAN+rVV10", "program": "dft", "energy_above_hull_meV_per_atom": 42, "magnetic_order": "none"}, "notes_on_the_results": {"notes": ["Without the coupling, neither edge is a threefold level that lies clear of the other bands, so no split-off energy is given."]}, "run_times": {"this_property": ["r²SCAN single point, 2 runs (10 atoms): 7 s (36 k-points) and 14 s (160 k-points) on 4 vCPUs (Intel Xeon).", "r²SCAN single point with band energies (10 atoms, 36 k-points, bands at 109 k-points): 7 s on 16 vCPUs (AMD EPYC).", "r²SCAN single point with band energies, 2 runs (10 atoms, 36 k-points): 12 s (bands at 60 k-points) and 12 s (bands at 40 k-points) on 4 vCPUs (Intel Xeon).", "r²SCAN+SOC single point with band energies (10 atoms, 36 k-points, with a search for the band edges over many further k-points): 8 s on 16 vCPUs (AMD EPYC).", "Together these used 7.0 vCPU-minutes."]}}